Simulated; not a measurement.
{"formula": "FeCoGa2", "space_group": "P4/mmm", "property": "optical response and colour of a metal", "method": {"name": "r²SCAN", "program": "dft", "known_error": "In our tests on 21 metals, its reflectance near 633 nm missed the measured one by 4 percentage points in the median, but by 19 to 28 in copper, TiN and AuAl₂, and in an earlier test by 38 in VN."}, "notes": ["The spectrum is that of independent particles, without local fields or spin–orbit coupling. The free electrons' damping isn't calculated, but taken as 0.1 eV. The transitions between bands are smeared by 0.1 eV, and their lifetimes, which would smooth peaks and dips, are left out.", "A reflectance is a flat surface's at normal incidence, and the colour is that of its mirror reflection in daylight. They and ε are means over polarisations. The film is free-standing and has that mean ε, and the sunlight is AM1.5G. The sphere is far smaller than the wavelength, and a value for a range is a mean over photon energy.", "These are the figures of the magnetic order that is given, and can change much with that order. The plasma energy and colour can be far off if the moments are false.", "The lowest plasmon is taken as the first energy at which ε₁ rises through zero with an ε₂ under 2, or under 5 if that zero is sharp. The strongest peak of energy loss can lie far higher. Over 8 eV ε₁ often grazes zero, so the plasmon can be many eV wide, and another zero could have counted. Its energy hasn't been tested against measurement.", "The remaining notes are on the crystal's structure and ground state.", "r²SCAN puts the magnetic metals Cr, Fe and Co too low in energy beside many of their compounds, so one that has been made can seem unstable, most of all where that element is among its competing phases.", "r²SCAN can give a metal moments that are too large, or that the real one lacks, and can choose the wrong order."], "caution": "The crystal's structure or ground state is in some doubt; see the notes after the results.", "structure": {"cell": {"a": 2.786, "c": 6.301}, "sites": [["Fe", "1a", 0, 0, 0], ["Co", "1b", 0, 0, 0.5], ["Ga", "2h", 0.5, 0.5, 0.2623]], "relaxed_in": "r²SCAN", "starting_structure": "a calculated one from the Alexandria database"}, "values": {"unscreened_plasma_energy_of_free_electrons_eV": 2.87, "least_unscreened_plasma_energy_over_polarisations_eV": 2.77, "polarisation_of_plasmon_and_onset": "none, as they are those of the mean ε", "lowest_plasmon_eV": 18.19, "interband_onset_eV": null, "reflectance_percent": {"450 nm": 47, "550 nm": 51, "633 nm": 54, "650 nm": 55}, "permittivity_at_633_nm": {"ε1": 3.3, "ε2": 23}, "interband_ε2": {"0.5 eV": 8.4, "0.75 eV": 17, "1 eV": 24, "1.25 eV": 29, "1.5 eV": 31, "2 eV": 22, "3 eV": 13, "5 eV": 11}, "colour_CIELAB": {"L*": 77, "a*": 1, "b*": 5, "C*": 5}, "sunlight_absorbed_by_an_opaque_piece_percent": 48, "daylight_through_a_10_nm_film_percent": 22, "width_of_hyperbolic_range_eV": 0.0, "absorption_of_a_small_sphere_in_water_um2_per_um3": {"400 to 700 nm": 13, "700 to 1350 nm": 3.4}, "mean_interband_ε2_from_800_to_2500_nm": 23}, "ground_state": {"method": "r²SCAN", "program": "dft", "energy_above_hull_meV_per_atom": 93, "magnetic_order": "antiferromagnetic", "kind_of_order_is_decided_in_this_method": false}, "notes_on_the_results": {"notes": ["The free electrons' plasma energy is 2.87 eV (2.8 across c and 3.1 along c). The mean ε₁ first rises through zero at 0.46 eV, but with an ε₂ of 15 that is too damped to count as a plasmon. The lowest zero that is sharp, or has little loss, is the plasmon at 18.19 eV.", "Up to 8 eV, the mean ε₂ of the transitions between bands has local peaks of 31 at 1.6 eV and 16 at 6.3 eV. It is already over 1 at 0.3 eV, the lowest energy that is looked at, so no onset is given. A clear window, in which it stays under 1 just above the plasmon, is looked for only where the plasmon lies under 5 eV.", "At 633 nm, depending on the polarisation, it reflects 52% across c and 57% along c, a contrast of 6 points by the unrounded values.", "The absorption of a small sphere of it in water has no strong, clear peak between 0.5 and 5 eV, but rises to 36 μm² per μm³ by 5 eV. The sphere's plasmon needs ε₁ near −3.5 and a small ε₂.", "From 2.27 eV to 3.45 eV, ε₁ is negative for one polarisation and positive for another, and that is the widest of several such stretches. But to count as hyperbolic it has to be larger in size than ε₂ in both, and no such range is 0.05 eV wide. Within that stretch it comes nearest at 2.80 eV, where ε is 3.7 + 13i across c and −3.1 + 17i along c.", "The remaining notes are on the crystal's structure and ground state.", "Learned potentials relaxed some other structures of this formula and put them higher, and DFT didn't calculate them, so one may still be lower.", "The magnetic order is undecided, since the lowest states are too close to rank with confidence.", "Against the structure on which the magnetic orders were first compared, the lowest one's relaxation strains the crystal by up to 3.3% and shifts atoms by up to 0.05 Å."]}, "run_times": {"this_property": ["r²SCAN single point with independent-particle optics (8 atoms, 2,016 k-points, 1,008-point k-mesh for the optics, 112 bands, k·p interpolation between the k-points, spin-polarised): 63 s on 16 vCPUs (AMD EPYC)."]}}